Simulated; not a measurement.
{"formula": "BaSi2O5", "space_group": "Pnma", "property": "point defect", "of": {"defect": "C on O's site", "site": ["O", "4c", 0.3383, 0.25, 0.0446]}, "method": {"name": "HSE06 supercell at one k-point, with the atoms held where r²SCAN left them after a search in PBEsol, and corrected for its size", "program": "VASP 6.6.1, with our DFT code for the band gap and the permittivities, and pydefect 0.10.1 for the correction", "known_error": "Only two deep acceptors' levels were checked, which were 0.06 and 0.13 eV deeper than measured."}, "notes": ["Each charge's spin was chosen in PBEsol, at a k-point that splits degenerate levels, so a higher one may be the true one. Only the nearest neighbours are listed, so longer bonds may be left out.", "The remaining notes are on the crystal's structure and ground state.", "The gap in r²SCAN is typically 20 to 30% too narrow, by our tests."], "caution": "Some of these results are doubtful; see the notes after them.", "structure": {"cell": {"a": 13.56, "b": 7.699, "c": 4.632}, "sites": [["Ba", "4c", 0.0437, 0.25, 0.2155], ["Si", "8d", 0.1834, 0.5481, 0.6378], ["O", "4c", 0.3383, 0.25, 0.0446], ["O", "8d", 0.0865, 0.0374, 0.7618], ["O", "8d", 0.219, 0.0541, 0.3458]], "relaxed_in": "r²SCAN", "starting_structure": "a measured one from the Crystallography Open Database"}, "values": {"host_band_gap_eV": 6.6, "stable_charges": [2, 1, 0, -1, -2], "transition_levels": [{"charges": "+2/+1", "above_valence_band_eV": 0.9, "below_conduction_band_eV": 5.7}, {"charges": "+1/0", "above_valence_band_eV": 0.95, "below_conduction_band_eV": 5.65}, {"charges": "0/-1", "above_valence_band_eV": 3.66, "below_conduction_band_eV": 2.95}, {"charges": "-1/-2", "above_valence_band_eV": 5.03, "below_conduction_band_eV": 1.58}]}, "ground_state": {"method": "r²SCAN", "program": "our DFT code", "energy_above_hull_meV_per_atom": 0, "magnetic_order": "none"}, "notes_on_the_results": {"notes": ["Charges from +2 to −2 were calculated, in a supercell of 128 atoms whose images lie 12.0 Å apart. There, at one mean-value k-point, away from Γ, VASP relaxed 16 defect structures with PBEsol, and then, with r²SCAN, the best at each charge that the defect held. A relaxation stops, often at its first step in the second functional, once it is predicted to gain under 4 meV more in the first or 8 meV in the second, and that gain is counted. One that runs out of steps may have up to 50 meV left. The size correction (after Kumagai and Oba) uses a static permittivity of 6.4 to 8.4 by axis. Of three sites it is on the one that is lowest at a charge of −2, by 0.38 and 1.74 eV in PBEsol. Its other charges were started only there, and on another site its levels may differ.", "VASP then ran HSE06 on five of the defect's structures and on the perfect cell, with the atoms held. Those are the states that were stable in r²SCAN or might become so, and the hybrid hasn't tested any other charge. The valence-band top is the perfect cell's highest level, moved by r²SCAN's step from its k-point to the true top, and the gap of 6.6 eV is HSE06's by our DFT code.", "As the Fermi level rises through the gap, the defect's charge goes from +2 to +1, then 0, then −1, then −2. (+2/+1) lies 0.90 eV above the valence-band top and 5.70 eV below the conduction-band bottom. (+1/0) lies 0.95 eV above the valence-band top and 5.65 eV below the conduction-band bottom. (0/−1) lies 3.66 eV above the valence-band top and 2.95 eV below the conduction-band bottom. (−1/−2) lies 5.03 eV above the valence-band top and 1.58 eV below the conduction-band bottom.", "Counting from the valence-band top, the study from r²SCAN's energies, in the same gap, has (+2/0) at 0.84 eV; (0/−1) at 3.63 eV; (−1/−2) at 5.08 eV.", "At a charge of −2, it has 2 Si at 1.72 Å, where O had 2 Si at 1.64 Å, and lies 0.5 Å off the site. At a charge of −1, with one unpaired electron and 72% of the atoms' spin on one C, it has 2 Si at 1.78 Å, where O had 2 Si at 1.64 Å, and lies 0.4 Å off the site. At a charge of 0, with two unpaired electrons and 79% of the atoms' spin on one C, it has 2 Si at 1.80 Å, where O had 2 Si at 1.64 Å. At a charge of +1, with one unpaired electron and 70% of the atoms' spin on one C, it has 1 O at 1.54 Å and 2 Si at 1.76 to 1.85 Å, where O had 2 Si at 1.64 Å, and lies 0.8 Å off the site. At a charge of +2, it has 1 O at 1.35 Å and 1 Si at 1.79 Å, where O had 2 Si at 1.64 Å (of which 1 Si is now 1.87 Å away), and lies 0.9 Å off the site.", "At a charge of +2, HSE06 leaves a force of 0.7 eV/Å, net of any in the perfect cell, on an atom, so that state might gain up to some tenths of an eV by relaxing.", "The charge +1 is stable by only 0.02 eV, which is within this method's error, so it may not be stable at all. In the study in r²SCAN, the last hole at a charge of +2 and +1 is bound hardly more deeply, if at all, than one that traps itself in the perfect crystal, which gains 1.07 eV with its self-interaction avoided. So it may belong or pass to the host, and those charges may not be stable. HSE06 often makes so wide a gap too narrow, by a few tenths of an eV or, in the widest, by over 2 eV, so levels may lie further from one edge or both than is given, and one just inside the true gap may be missed."]}, "run_times": {"this_property": ["Our DFT code, r²SCAN single point (32 atoms, 24 k-points): 16 s on 4 vCPUs (AMD EPYC).", "Our DFT code, HSE06 single point with band energies (32 atoms, 18 k-points, bands at 1 k-point): 2.4 min on 16 vCPUs (AMD EPYC).", "Our DFT code, r²SCAN single point with band energies (32 atoms, 48 k-points, bands at 4 k-points): 11 s on 16 vCPUs (AMD EPYC).", "Our DFT code, r²SCAN DFPT Γ-point phonons, permittivity and Born charges with their ground state (32 atoms, 24 k-points, further k-points of its own for the field's response): 73 s on 16 vCPUs (AMD EPYC).", "pydefect, finite-size charge corrections, 20 runs: 2 to 4 s each on 4 vCPUs, summing to 54 s.", "Its runs, timed or not, include those on the perfect crystal, and the semilocal search for the defect's structures."]}}